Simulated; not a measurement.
{"formula": "As2Se3", "space_group": "P2_1/c", "property": "point defect", "of": {"defect": "O on Se's site", "site": ["Se", "4e", 0.1291, 0.6195, 0.5972]}, "method": {"name": "r²SCAN+rVV10 supercell at one k-point, searched from several starting structures in PBEsol, corrected for its size, and set against HSE06's band edges, with the energies of the states that are stable or nearly so from a larger supercell of 120 atoms", "program": "VASP 6.6.1, with our DFT code for the band edges and the permittivity, and pydefect 0.10.1 for the correction", "known_error": "This sort of defect wasn't checked systematically, but donors' levels deeper than 0.1 eV were 0.4 eV from measured ones on average, and anion vacancies' 0.6 eV; formation energies were 0.5 eV off for Schottky and Frenkel pairs, nearly all in halides, and a like calculation of neutral oxygen vacancies was 0.8 eV off; those tests had no larger supercell."}, "notes": ["O₂ is taken as no richer than at 1000 K and 1 bar, and all else is at 0 K.", "An electron that might trap itself beside it wasn't sought. Only the nearest neighbours are listed, so longer bonds may be left out. An element's sites are numbered in the order in which the structure lists them.", "The remaining notes are on the crystal's structure and ground state.", "The gap in r²SCAN+rVV10 is typically 20 to 30% too narrow, by our tests."], "caution": "Some of these results are doubtful; see the notes after them.", "structure": {"cell": {"a": 4.327, "b": 10.001, "c": 12.799, "beta": 109.23}, "sites": [["As", "4e", 0.1074, 0.1756, 0.4892], ["As", "4e", 0.374, 0.1972, 0.7646], ["Se", "4e", 0.1291, 0.6195, 0.5972], ["Se", "4e", 0.3164, 0.0914, 0.3468], ["Se", "4e", 0.4409, 0.7022, 0.3782]], "relaxed_in": "r²SCAN+rVV10", "starting_structure": "a measured one from the Crystallography Open Database"}, "values": {"host_band_gap_eV": 2.0, "stable_charges": [0], "transition_levels": [], "formation_energy_with_fermi_level_at_valence_band_top_eV": {"0": 0.37, "-2": 4.7}, "formation_energy_with_fermi_level_in_mid_gap_eV": 0.37, "growth_for_these_energies": {"favours_the_defect": "most", "chemical_potentials_from_elements_at_0_K_eV": {"O": -2.17, "Se": -0.23}, "in_equilibrium_with": ["solid As₂O₃ from the Materials Project"]}}, "ground_state": {"method": "r²SCAN+rVV10", "program": "our DFT code", "energy_above_hull_meV_per_atom": 0, "magnetic_order": "none"}, "notes_on_the_results": {"notes": ["Charges from +2 to −2 were calculated, in a supercell of 60 atoms whose images lie 10.0 Å apart. There, at one mean-value k-point, away from Γ, VASP relaxed 75 defect structures with PBEsol, and then, with r²SCAN+rVV10, the best at each charge that the defect held. A relaxation stops, often at its first step in the second functional, once it is predicted to gain under 4 meV more in the first or 8 meV in the second, and that gain is counted. One that runs out of steps may have up to 50 meV left. The size correction (after Kumagai and Oba) uses a static permittivity of 7.4 to 14.9 by axis. Each of three sites of Se had its own search through the charges. The numbers here are for the site Se1, on which the defect costs least in r²SCAN+rVV10, to within 0.1 eV, in mid-gap.", "Aligned by the mean electrostatic potential, HSE06's valence-band top lies 0.24 eV below r²SCAN+rVV10's, and its conduction-band bottom 0.27 eV above r²SCAN+rVV10's, whose gap is 1.49 eV with the supercell's settings. Unless it is said below, a deep level stays put while those edges move, so its depth changes by that edge's shift.", "With r²SCAN+rVV10, VASP also relaxed the states that are stable or nearly so in a larger supercell, of 120 atoms whose images lie 15.7 Å apart, and corrected them likewise. That changed their energies by +0.04 eV at 0 and +0.07 eV at −2. The results include those changes, while the structures and any other state's energy are the first cell's. Counting from the valence-band top, the first cell alone gave no level in the gap.", "The defect is neutral at every Fermi level, with no level in the gap. No negative state was found to be stable in the gap (though the crossing (0/−2) lies only 0.16 eV inside the conduction band).", "At a charge of 0, it has 2 As at 1.80 to 1.84 Å, where Se had 2 As at 2.39 to 2.42 Å, and lies 0.6 Å off the site.", "At a charge of −2 it or the atoms near it can rearrange, but the best such structure that was found misses being stable by 0.32 eV where it comes nearest: it has 2 As at 1.80 to 1.85 Å, where Se had 2 As at 2.39 to 2.42 Å, and lies 0.9 Å off the site.", "At a charge of −2 at least one starting structure didn't settle, or rearranged the whole cell, and is left out.", "The levels on the other sites are only for information, and are from r²SCAN+rVV10's energies in the first supercell, counted from HSE06's valence-band top. On Se2 it costs 0.28 eV more in mid-gap, and has (0/−2) at 1.69 eV. On Se3 it costs 0.62 eV more in mid-gap, and has (0/−2) at 1.75 eV.", "With the Fermi level at the valence-band top, the formation energy is 1.43 eV at a charge of +2 and 2.04 eV at +1. By these runs those charges are never stable, and in a larger cell the defect may not keep them."]}, "run_times": {"this_property": ["Our DFT code, r²SCAN single point (20 atoms, 20 k-points): 11 s on 4 vCPUs (AMD EPYC).", "Our DFT code, r²SCAN single point (20 atoms, 84 k-points): 28 s on 16 vCPUs (Intel Xeon).", "Our DFT code, r²SCAN single point with band energies, 4 runs (20 atoms): from 7 s (48 k-points, bands at 4 k-points) to 19 s (20 k-points, bands at 61 k-points) on 16 vCPUs, summing to 57 s.", "Our DFT code, HSE06 single point with band energies (20 atoms, 24 k-points, bands at 6 k-points): 3.5 min on 32 vCPUs (AMD EPYC).", "Our DFT code, r²SCAN DFPT Γ-point phonons, permittivity and Born charges with their ground state (20 atoms, 45 k-points, 140-point k-mesh for the density and further k-points of its own for the field's response): 4.2 min on 16 vCPUs (AMD EPYC).", "pydefect, finite-size charge corrections, 80 runs: 2 to 3 s each on 4 vCPUs, summing to 2.9 min.", "Its runs, timed or not, include those on the perfect crystal, and any on an element, but not those behind its hull of competing phases."]}}